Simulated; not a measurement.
{"property": "formation energy and charge levels of a defect in a 2D semiconductor or insulator", "host": "monolayer MoSe₂ (2H)", "formula": "MoSe2", "defect": "Ni on a site of Se", "symbol": "Ni_Se", "series": ["Atoms on a site of Se, in monolayer MoSe₂, with what is put in changing", "Monolayers with Ni on the site of an anion, with the host changing"], "method": "Plane-wave PAW DFT in our DFT code, on a free-standing monolayer that repeats only in its plane, with no symmetry and no vibrations. r²SCAN+rVV10 made 66 rough relaxations in a cell of 48 sites at one k-point, from different sites, remade bonds, random moves and net spins, and from the lowest neutral shapes among 120 relaxations in the learned potential PET-MAD and in another. r²SCAN+rVV10 relaxed the lowest few at each charge in the main cell of 108 sites at Γ, and HSE06, which has no dispersion here, relaxed the lowest few of those, and each charge's shape at the next. r²SCAN+rVV10 also tried HSE06's lowest. rev-vdW-DF2 relaxed only r²SCAN+rVV10's lowest, or failing that HSE06's. Each of these three functionals has its own lattice, which is held. Forces were brought under 0.025 eV/Å. The charges from −2 to +2 were tried. The screened hybrid is a single point on HSE06's structure. It is r²SCAN with a share of exact exchange that follows the sheet's calculated screening, from 6% at short range to 100% at long range. Spin–orbit coupling is only in the values that name it, which are single points with any moment along the normal. Each listed charge's lowest state in the main cell was tested by our DFT code's search for lower electronic states. A charged cell is corrected to a lone defect by our own form of the dielectric-slab correction (after Komsa and others, Phys. Rev. X 4, 031044), with r²SCAN+rVV10's static polarisabilities and the far atoms' potentials.", "lab_check_and_known_error": "This kind missed its lab check for levels, sites and ionisation energies, and passed it for the type of doping. The levels were measured by tunnelling in Mo and W dichalcogenides on substrates, while these sheets are free, and are themselves uncertain by 0.1 to 0.35 eV. With spin–orbit shifts added, HSE06's one-electron levels missed 21 measured depths by 0.30 eV on average (14% of the gap, against a mark of 10%), mostly by being shallower, and ordered 87% of clearly different pairs rightly. Its charge transition levels missed 12 by 0.29 eV (15%), the screened hybrid's by 0.27 (14%), and both ordered only 55% rightly. HSE06 had the measured type of doping in 24 of 26 cases, and the site, shape or spin in 10 of 14, some of them measured on thicker crystals, and two hosts' ionisation energies missed by 3% on average. Before doubtful measurements were set aside those were 25 of 29, 10 of 15 and, for three hosts, 6%. No formation energy was checked against a measurement. In r²SCAN+rVV10, and mostly in Mo and W dichalcogenides, a cell about twice as large moved formation energies and levels by 0.02 eV on average (under 1% of the mean energy or gap), though a shallow carrier's can move by 0.2. In that functional VASP repeated 49 formation energies to 0.02 eV on average (0.7% of their mean size), and 99 levels to under 0.01 eV (0.3% of the gap). In 59 cases from across this kind, a search with three times the starts found an HSE06 state that was over 0.1 eV lower (4% of a typical gap) at 10 of 195 charges, by up to 0.85 eV, though at none in a Mo or W dichalcogenide.", "definitions": "A defect counts as named while its guests stay near their sites and no other atom leaves its own by most of a bond. Other defects of the same atoms, such as swaps, weren't searched in full. Charge transition levels are thermodynamic, between the lowest shapes and spins found at each charge, and include the weakly screened energy of charging a sheet in vacuum. Of the band gaps, only the screened hybrid's and G₀W₀'s have that energy too, so a level just beyond another method's edge (a negative depth) can be inside a free sheet's gap. The screened hybrid's depths can be a few tenths of an eV too large, as its gap is mostly wider than G₀W₀'s and lacks spin–orbit coupling. A substrate or a dielectric would narrow the gap, and make donors and acceptors shallower. A carrier spreads over the cell if its mean weight on the outer half of the atoms is over 60% of that on all. A charge that is only such a carrier isn't counted, and a method that doesn't hold a charge has no value for its levels. A defect that is positive at mid-gap acts as a donor, and one that is negative as an acceptor, while a neutral one may still be a deep trap. There two charges are given where a level lies within 0.1 eV, and a neutral defect's spread carrier counts as given up. The screening length is 2π times the in-plane polarisability. One-electron levels are Kohn–Sham eigenvalues above that method's valence band, aligned by the far atoms with no charge correction. They're among the ten bands on either side of the last filled one, less those that spread over the cell. Without spin or spin–orbit coupling each holds two electrons. HSE06's solid reservoirs have r²SCAN+rVV10's cells, which are scaled to its own minimum unless they hold layers, chains or molecules. In a limit that is rich in one of the host's elements, the monolayer sets the other's, and no further compound is considered. A method in which the monolayer is unstable against its elements has no such limits. Heights count from the bent sheet, and nearest atoms are in Å from the defect's middle, with z along the normal. Moments are Hirshfeld's. A small v is a vacancy.", "notes": ["The functionals differ over magnetic metals, and HSE06 suits them least, so formation energies from metallic Ni are less sure, though the levels don't rest on that. In HSE06, r²SCAN+rVV10 and rev-vdW-DF2 that metal has 0.9, 0.7 and 0.6 μB, and a cohesion of 3.4, 4.8 and 4.9 eV an atom.", "Ni_Se(0) has opposed moments in HSE06, which favours them, so it may be a broken-symmetry stand-in for the true spin state. Its largest moment is 0.9 μB there, and 0.0 in r²SCAN+rVV10.", "Ni_Se(-1) is counted, in r²SCAN+rVV10 and the runs that start from it, with a net spin of 1 μB.", "Ni_Se(-1) has another spin within 0.05 eV in HSE06, so its spin is undecided.", "At the charge +2, HSE06 didn't hold a further hole at the defect.", "In the screened hybrid the charge -2 is stable over less than 0.15 eV, which is within the method's error."], "host_values": {"lattice_constants_Å": {"HSE06": [3.281], "r²SCAN+rVV10": [3.304], "rev-vdW-DF2": [3.304]}, "bonds_in_HSE06_Å": {"Mo–Se": [2.51]}, "band_gap_eV": {"HSE06": 1.98, "screened hybrid": 2.44, "r²SCAN+rVV10": 1.57, "rev-vdW-DF2": 1.49, "r²SCAN+rVV10 with spin–orbit coupling": 1.46, "G₀W₀ from r²SCAN, on HSE06's structure": 2.18}, "valence_band_from_the_vacuum_eV": {"HSE06": -5.72, "screened hybrid": -5.99, "r²SCAN+rVV10": -5.58, "rev-vdW-DF2": -5.53, "r²SCAN+rVV10 with spin–orbit coupling": -5.48}, "static_screening_length_in_r²SCAN+rVV10_Å": 49.5, "carriers_trapped_by_the_perfect_sheet": {"about": "In the same cells and methods, the sheet with no defect was searched for a pair of holes or of electrons that traps itself, from joined atoms and broken bonds, and in HSE06 for a single carrier, from a few distortions. A positive depth means that they are lower trapped than in the band, and a negative one that the state is metastable. No barrier to trapping was calculated, and none of this was checked against a measurement.", "states": [{"carriers": "an electron", "structure_in_HSE06": "No bond is made or broken. The largest moment is 0.53 μB, on Mo.", "transition": "(0/-1)", "below_the_conduction_band_eV": {"HSE06": -0.29, "screened hybrid": -0.07}}]}, "formation_energy_eV_per_formula_unit": {"HSE06": -2.31, "r²SCAN+rVV10": -2.05, "rev-vdW-DF2": -1.85}}, "formation_energy_when_neutral_eV": {"from fcc Ni and solid Se (P3_121)": {"HSE06": 3.09, "r²SCAN+rVV10": 3.46, "rev-vdW-DF2": 3.07}, "on the two limits": "They are lower bounds, since a guest's own compounds with the host's elements may form first, which can raise them by several eV.", "Mo-rich, with Ni from fcc Ni": {"HSE06": 1.94, "r²SCAN+rVV10": 2.43, "rev-vdW-DF2": 2.14}, "Se-rich, with Ni from fcc Ni": {"HSE06": 3.09, "r²SCAN+rVV10": 3.46, "rev-vdW-DF2": 3.07}}, "charge_with_the_Fermi_level_at_mid_gap": {"HSE06": "0", "screened hybrid": "0", "r²SCAN+rVV10": "0", "rev-vdW-DF2": "0"}, "charges_stable_within_the_gap": {"HSE06": [1, 0, -1], "screened hybrid": [1, 0, -1, -2]}, "charge_transition_levels": [{"transition": "(+1/0)", "from_the_vacuum_eV": {"HSE06": -5.37, "screened hybrid": -5.66, "r²SCAN+rVV10": -5.8, "r²SCAN+rVV10 with spin–orbit coupling": -5.77}, "above_the_valence_band_eV": {"HSE06": 0.35, "screened hybrid": 0.32, "r²SCAN+rVV10": -0.22, "r²SCAN+rVV10 with spin–orbit coupling": -0.29}, "below_the_conduction_band_eV": {"HSE06": 1.62, "screened hybrid": 2.11, "r²SCAN+rVV10": 1.79, "r²SCAN+rVV10 with spin–orbit coupling": 1.76}}, {"transition": "(0/-1)", "caution": "Some of these results are doubtful; see the notes after them.", "from_the_vacuum_eV": {"HSE06": -4.11, "screened hybrid": -3.78, "r²SCAN+rVV10": -4.12, "rev-vdW-DF2": -4.08, "r²SCAN+rVV10 with spin–orbit coupling": -4.12}, "above_the_valence_band_eV": {"HSE06": 1.61, "screened hybrid": 2.21, "r²SCAN+rVV10": 1.46, "rev-vdW-DF2": 1.45, "r²SCAN+rVV10 with spin–orbit coupling": 1.36}, "below_the_conduction_band_eV": {"HSE06": 0.36, "screened hybrid": 0.23, "r²SCAN+rVV10": 0.11, "rev-vdW-DF2": 0.04, "r²SCAN+rVV10 with spin–orbit coupling": 0.1}, "notes_on_the_results": {"caution": ["At the charge -1, r²SCAN+rVV10 has another shape or spin than HSE06, and rev-vdW-DF2 starts from that."]}}, {"transition": "(-1/-2)", "from_the_vacuum_eV": {"HSE06": -3.25, "screened hybrid": -3.57, "r²SCAN+rVV10": -3.3, "rev-vdW-DF2": -3.25, "r²SCAN+rVV10 with spin–orbit coupling": -3.3}, "above_the_valence_band_eV": {"HSE06": 2.47, "screened hybrid": 2.41, "r²SCAN+rVV10": 2.28, "rev-vdW-DF2": 2.28, "r²SCAN+rVV10 with spin–orbit coupling": 2.18}, "below_the_conduction_band_eV": {"HSE06": -0.49, "screened hybrid": 0.02, "r²SCAN+rVV10": -0.71, "rev-vdW-DF2": -0.79, "r²SCAN+rVV10 with spin–orbit coupling": -0.72}, "notes_on_the_results": {"caution": ["In HSE06 and the screened hybrid the perfect sheet's own level for trapped electrons is deeper than this one or within 0.2 eV of it, so in this step the defect holds them little better, if at all. At the charge -1, r²SCAN+rVV10 has another shape or spin than HSE06, and rev-vdW-DF2 starts from that."]}}], "agreement_of_the_methods": "HSE06, r²SCAN+rVV10 and rev-vdW-DF2 agree on the sign of the formation energy from the elements, and span 0.39 eV, or 11% of the largest. HSE06, screened hybrid, r²SCAN+rVV10 and rev-vdW-DF2 agree on its charge at mid-gap. From the vacuum, the 3 functionals' (+1/0) levels span 0.43 eV, or 22% of HSE06's gap. From the vacuum, the 4 functionals' (0/-1) levels span 0.34 eV, or 17% of HSE06's gap. From the vacuum, the 4 functionals' (-1/-2) levels span 0.32 eV, or 16% of HSE06's gap.", "states": [{"charge": 1, "method": "HSE06", "net_spin_μB": 1, "structure": "One Ni lies 0.19 Å outwards from a site of Se, with 3 Mo at 2.62 and 2.66 (×2) Å.", "largest_moments_μB": ["Ni 1.05"], "Bader_charges_e": ["Ni +0.17"], "one_electron_levels_in_the_gap_eV": {"HSE06": ["1.23: up, empty, 63% on Mo, 26% on Se, 11% on Ni", "1.26: up, empty, 63% on Mo, 26% on Se, 11% on Ni", "1.27: down, empty, 63% on Mo, 25% on Se, 12% on Ni", "1.30: down, empty, 61% on Mo, 24% on Se, 15% on Ni"], "r²SCAN+rVV10 with spin–orbit coupling": ["0.07: empty", "0.75: empty", "0.83: empty", "0.89: empty", "1.00: empty"]}, "charge_correction_eV": 0.75, "nearest_atoms": ["Ni 0.00 0.00 1.78", "Mo -0.01 -1.81 -0.12", "Mo -1.61 0.94 -0.11", "Mo 1.60 0.95 -0.11", "Se 1.60 -2.73 1.60", "Se -1.61 -2.74 1.60", "Se -1.60 2.79 1.60", "Se 1.59 2.79 1.60", "Se -3.21 0.02 1.60", "Se 3.20 0.02 1.60", "Se 0.00 0.03 -1.78"], "next_states_found": [{"higher_by_eV": {"HSE06": 0.71}, "net_spin_μB": 3, "structure": "One Ni lies 0.08 Å outwards and 0.28 Å sideways from a site of Se, with 3 Mo at 2.58 (×2) and 2.73 Å."}]}, {"charge": 0, "method": "HSE06", "net_spin_μB": 0, "structure": "One Ni lies on a site of Se, with 3 Mo at 2.54 and 2.57 (×2) Å.", "largest_moments_μB": ["Ni 0.95", "Mo -0.35", "Mo -0.34", "Mo -0.25"], "Bader_charges_e": ["Ni +0.09"], "one_electron_levels_in_the_gap_eV": {"HSE06": ["1.64 (×2): up, empty, 64% on Mo, 26% on Se, 10% on Ni", "1.81: down, empty, 53% on Mo, 30% on Ni, 17% on Se"], "r²SCAN+rVV10 with spin–orbit coupling": ["1.13 (×4): empty"]}, "nearest_atoms": ["Ni 0.00 0.00 1.62", "Mo 0.00 -1.86 -0.11", "Mo 1.63 0.94 -0.12", "Mo -1.63 0.94 -0.12", "Se -1.60 -2.76 1.60", "Se 1.61 -2.76 1.60", "Se 1.60 2.78 1.59", "Se -1.60 2.78 1.59", "Se -3.21 0.00 1.59", "Se 3.21 0.00 1.59", "Se 0.00 0.01 -1.76"], "next_states_found": [{"higher_by_eV": {"HSE06": 0.19}, "net_spin_μB": 2, "structure": "One Ni lies 0.13 Å outwards and 0.05 Å sideways from a site of Se, with 3 Mo at 2.61 and 2.63 (×2) Å."}]}, {"charge": -1, "method": "HSE06", "net_spin_μB": 3, "structure": "One Ni lies 0.05 Å outwards from a site of Se, with 3 Mo at 2.59 and 2.62 (×2) Å.", "largest_moments_μB": ["Ni 1.27", "Mo 0.63", "Mo 0.59", "Mo 0.58", "Mo -0.12", "Mo -0.12", "Mo -0.09"], "Bader_charges_e": ["Ni +0.12"], "one_electron_levels_in_the_gap_eV": {"HSE06": ["0.71 (×2): up, filled, 63% on Mo, 25% on Se, 12% on Ni", "0.14: down, filled, 72% on Mo, 23% on Se"], "r²SCAN+rVV10 with spin–orbit coupling": ["0.04: filled", "0.08: filled", "0.20: filled", "0.27: filled", "0.37: filled", "0.95: filled", "1.30: empty", "1.42: empty"]}, "charge_correction_eV": 0.7, "nearest_atoms": ["Ni 0.00 0.00 1.63", "Mo -0.01 -1.89 -0.14", "Mo 1.66 0.97 -0.13", "Mo -1.67 0.97 -0.13", "Se 1.60 -2.75 1.59", "Se -1.61 -2.76 1.59", "Se -1.61 2.80 1.59", "Se 3.21 0.02 1.59", "Se 1.61 2.80 1.59", "Se -3.22 0.02 1.59", "Se 0.00 0.02 -1.75"], "next_states_found": [{"higher_by_eV": {"HSE06": 0.01}, "net_spin_μB": 1, "structure": "One Ni lies 0.08 Å sideways from a site of Se, with 3 Mo at 2.53 (×2) and 2.57 Å. Its moments are opposed (a broken-symmetry state), so this isn't a true gap between multiplets."}]}, {"charge": -2, "method": "HSE06", "net_spin_μB": 2, "structure": "One Ni lies 0.13 Å inwards from a site of Se, with 3 Mo at 2.51 Å.", "largest_moments_μB": ["Ni 1.11", "Mo 0.37", "Mo 0.36", "Mo 0.36", "Mo -0.14", "Mo -0.14", "Mo -0.13"], "Bader_charges_e": ["Ni +0.04"], "one_electron_levels_in_the_gap_eV": {"HSE06": ["0.16: up, filled, 74% on Mo, 24% on Se", "1.09 (×2): up, filled, 65% on Mo, 24% on Se, 11% on Ni", "0.03: down, filled, 60% on Mo, 34% on Se, 6% on Ni", "0.12 (×2): down, filled, 50% on Mo, 29% on Ni, 21% on Se", "0.46 (×2): down, filled, 55% on Mo, 22% on Ni, 22% on Se"], "r²SCAN+rVV10 with spin–orbit coupling": ["0.02: filled", "0.07: filled", "0.25: filled", "0.30 (×2): filled", "0.59: filled", "0.62: filled", "1.12 (×2): filled"]}, "charge_correction_eV": 2.87, "nearest_atoms": ["Ni 0.00 0.00 1.46", "Mo 0.00 -1.95 -0.13", "Mo 1.69 0.97 -0.13", "Mo -1.69 0.97 -0.13", "Se 0.00 0.00 -1.72", "Se 1.61 2.78 1.59", "Se -1.61 -2.78 1.59", "Se -1.61 2.78 1.59", "Se 1.61 -2.78 1.59", "Se 3.22 0.00 1.59", "Se -3.22 0.00 1.59"], "next_states_found": [{"higher_by_eV": {"HSE06": 0.2}, "net_spin_μB": 0, "structure": "One Ni lies 0.07 Å inwards from a site of Se, with 3 Mo at 2.54 Å. Its moments are opposed (a broken-symmetry state), so this isn't a true gap between multiplets."}, {"higher_by_eV": {"HSE06": 0.57}, "net_spin_μB": 0, "structure": "One Ni lies 0.19 Å inwards and 0.08 Å sideways from a site of Se, with 3 Mo at 2.43 and 2.46 (×2) Å."}]}], "lowest_neutral_shapes_of_the_search": [{"method": "r²SCAN+rVV10, roughly, in the small cell", "above_the_lowest_eV": 0.0, "net_spin_μB": 0, "structure": "One Ni lies 0.09 Å inwards from a site of Se, with 3 Mo at 2.48 Å."}, {"method": "r²SCAN+rVV10, roughly, in the small cell", "above_the_lowest_eV": 0.58, "net_spin_μB": 2, "structure": "One Ni lies 0.17 Å inwards and 0.34 Å sideways from a site of Se, with 3 Mo at 2.40, 2.42 and 2.62 Å."}], "run_times": ["r²SCAN+rVV10 single point in our DFT code (48 atoms): 16 s on 4 vCPUs (AMD EPYC).", "r²SCAN+rVV10 rough relaxations of the search, up to eight in turn, in our DFT code, 19 runs (48 atoms): 66 to 2,225 s each on 4 vCPUs (AMD EPYC, Intel Xeon).", "relaxations with a learned potential, and not DFT (48 atoms): 8 s on one shared H100.", "relaxations with the learned potential PET-MAD, and not DFT (48 atoms): 79 s on 16 vCPUs (AMD EPYC).", "r²SCAN+rVV10 single point in our DFT code, 6 runs (108 atoms): 37 to 127 s each on 16 vCPUs (AMD EPYC).", "r²SCAN+rVV10 relaxation in our DFT code, 13 runs (108 atoms): 50 to 629 s each on 16 vCPUs (AMD EPYC, Intel Xeon).", "HSE06 single point in our DFT code (108 atoms): 18 s on one H200.", "HSE06 relaxation in our DFT code, 6 runs (108 atoms): 132 to 2,190 s each on 16 vCPUs (AMD EPYC, Intel Xeon).", "HSE06 relaxation in our DFT code, 9 runs (108 atoms): 13 to 35 s each on one H200.", "HSE06 search for a lower electronic state in our DFT code, 4 runs (108 atoms): 62 to 255 s each on one H200.", "r²SCAN+rVV10 search for a lower electronic state in our DFT code, 5 runs (108 atoms): 278 to 3,459 s each on 16 vCPUs (AMD EPYC, Intel Xeon).", "screened hybrid single point in our DFT code (108 atoms): 23 s on one H200.", "screened hybrid single point with a search for a lower electronic state in our DFT code, 4 runs (108 atoms): 99 to 228 s each on one H200.", "rev-vdW-DF2 single point in our DFT code (108 atoms): 30 s on 16 vCPUs (AMD EPYC).", "rev-vdW-DF2 relaxation with a search for a lower electronic state in our DFT code, 4 runs (108 atoms): 57 to 262 s each on 16 vCPUs (AMD EPYC, Intel Xeon).", "r²SCAN+rVV10 spin–orbit single point in our DFT code (108 atoms): 14 s on one H200.", "r²SCAN+rVV10 spin–orbit single point with a search for a lower electronic state in our DFT code, 3 runs (108 atoms): 19 to 40 s each on one H200.", "r²SCAN+rVV10 spin–orbit single point with a search for a lower electronic state in our DFT code (108 atoms): 63 s on one H100."]}